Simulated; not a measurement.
{"formula": "K4Ce3ZrS8", "space_group": "R-3m", "property": "magnetic ground state among collinear orders", "method": {"name": "r²SCAN+rVV10", "program": "dft", "known_error": "On compounds of Ce, Yb and the actinides in our tests, it told rightly whether a magnet has a net moment or is an antiferromagnet in 29 of 41, and gave moments to 30 of 43 that have no magnetic order. Its competing phases and elements may have used any of our builds. Put on one zero, their energies agreed within 0.13 meV per atom in nine of ten, but about one magnetic run in fifty ended in another state."}, "notes": ["The moments are spins alone, and a site's is that within a sphere whose radius is about 0.4 of its atom's shortest bond.", "The polarisation is averaged over about 0.1 eV.", "r²SCAN leaves the 4f electron of trivalent Ce at the Fermi level, which can make an insulator a metal. A partly filled 4f shell has several states in r²SCAN, and a calculation can end in one that is up to 0.1 eV per atom above the lowest.", "r²SCAN+rVV10 can give a metal moments that are too large, or that the real one lacks, and can choose the wrong order.", "The moment on Ce is the spin alone, without the orbital moment, which opposes the spin and is usually larger."], "caution": "Some of these results are doubtful; see the notes after them.", "values": {"magnetic_order": "ferromagnetic", "kind_of_order_is_decided_in_this_method": false, "net_moment_μB_per_formula_unit": 4.0, "magnetisation_T": 0.11, "site_moments_μB": {"Ce": 1.03, "Zr": 0.38}, "spin_polarisation_at_fermi_level_percent": 95, "whole_band_gap_of_the_insulating_spin_eV": 2.73, "list_of_orders": [{"order": "parallel spins", "energy_meV_per_magnetic_atom": 0}, {"order": "spins opposed in 2/3 of the Ce–Ce pairs at 4.11 Å, 1/3 at 7.12 Å and 1/3 at 7.65 Å", "energy_meV_per_magnetic_atom": 2.8}, {"order": "spins opposed in 2/3 of the Ce–Ce pairs at 4.11 Å, 1/3 at 7.12 Å and 2/3 at 7.65 Å", "energy_meV_per_magnetic_atom": 3.0}, {"order": "spins opposed in 2/3 of the Ce–Ce pairs at 4.11 Å, 1/3 at 7.12 Å and half at 7.65 Å", "energy_meV_per_magnetic_atom": 3.3}]}, "structure": {"cell": {"a": 8.221, "c": 21.818}, "sites": [["K", "3a", 0, 0, 0], ["K", "9e", 0.5, 0, 0], ["Ce", "9d", 0.5, 0, 0.5], ["Zr", "3b", 0, 0, 0.5], ["S", "6c", 0, 0, 0.2389], ["S", "18h", 0.1565, 0.8435, 0.5681]], "relaxed_in": "r²SCAN+rVV10", "starting_structure": "a calculated one from the Alexandria database"}, "ground_state": {"method": "r²SCAN+rVV10", "program": "dft", "energy_above_hull_meV_per_atom": 37}, "notes_on_the_results": {"notes": ["By their coarse meshes of k-points, the list's energies can be several meV off.", "The magnetic order is undecided, since the lowest states are too close to rank with confidence. One of them has opposed spins and no net moment, and the values are for another.", "This is the lowest state found from 11 collinear starts. The list's distances and energies, per Ce or Zr atom, are from rougher runs with fewer k-points, on the structure relaxed from parallel spins. With the full k-points, and relaxed only where that promised a gain, the best other state lies 3.1 meV per Ce or Zr atom higher. The list leaves out further states, from +5.2 up.", "The Zr ions lie on a symmetry axis and, by a rough count from the net moment, may have their d level partly filled, and no run started from a Jahn–Teller distortion that alternates from ion to ion. So r²SCAN+rVV10 could have missed a gap that needs such a distortion, or an order of the orbitals or charges.", "It is a half-metal, with its gap in the minority spin."]}}